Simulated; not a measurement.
{"formula": "La8Ga2Bi", "space_group": "C2/m", "property": "optical response and colour of a metal", "method": {"name": "r²SCAN", "program": "dft", "known_error": "In our tests on 21 metals, its reflectance near 633 nm missed the measured one by 4 percentage points in the median, but by 19 to 28 in copper, TiN and AuAl₂, and in an earlier test by 38 in VN."}, "notes": ["The spectrum is that of independent particles, without local fields or spin–orbit coupling. The free electrons' damping isn't calculated, but taken as 0.1 eV. The transitions between bands are smeared by 0.1 eV, and their lifetimes, which would smooth peaks and dips, are left out.", "A reflectance is a flat surface's at normal incidence, and the colour is that of its mirror reflection in daylight. They and ε are means over polarisations. The film is free-standing and has that mean ε, and the sunlight is AM1.5G. The sphere is far smaller than the wavelength, and a value for a range is a mean over photon energy.", "r²SCAN misplaces the f levels of La, so the transitions from or to them are unreliable.", "The lowest plasmon is taken as the first energy at which ε₁ rises through zero with an ε₂ under 2, or under 5 if that zero is sharp. The strongest peak of energy loss can lie far higher. Over 8 eV ε₁ often grazes zero, so the plasmon can be many eV wide, and another zero could have counted. Its energy hasn't been tested against measurement."], "structure": {"cell": {"a": 18.049, "b": 4.926, "c": 8.381, "beta": 111.19}, "sites": [["La", "4i", 0.1111, 0, 0.44], ["La", "4i", 0.172, 0, 0.9259], ["La", "4i", 0.3356, 0, 0.74], ["La", "4i", 0.4431, 0, 0.2629], ["Ga", "4i", 0.2815, 0, 0.3204], ["Bi", "2a", 0, 0, 0]], "relaxed_in": "r²SCAN", "starting_structure": "a calculated one from the Alexandria database"}, "values": {"unscreened_plasma_energy_of_free_electrons_eV": 2.19, "least_unscreened_plasma_energy_over_polarisations_eV": 1.94, "polarisation_of_plasmon_and_onset": "in the direction in which the crystal conducts best", "lowest_plasmon_eV": 10.31, "interband_onset_eV": null, "reflectance_percent": {"450 nm": 59, "550 nm": 62, "633 nm": 63, "650 nm": 64}, "permittivity_at_633_nm": {"ε1": -7.9, "ε2": 24}, "interband_ε2": {"0.5 eV": 79, "0.75 eV": 58, "1 eV": 45, "1.25 eV": 39, "1.5 eV": 34, "2 eV": 23, "3 eV": 11, "5 eV": 5.3}, "plasmonic_quality_−ε1/ε2_at_633_nm": 0.33, "colour_CIELAB": {"L*": 83, "a*": -1, "b*": 3, "C*": 3}, "sunlight_absorbed_by_an_opaque_piece_percent": 37, "daylight_through_a_10_nm_film_percent": 21, "width_of_hyperbolic_range_eV": 0.0, "absorption_of_a_small_sphere_in_water_um2_per_um3": {"400 to 700 nm": 17, "700 to 1350 nm": 4.0}, "mean_interband_ε2_from_800_to_2500_nm": 48}, "ground_state": {"method": "r²SCAN", "program": "dft", "energy_above_hull_meV_per_atom": 67, "magnetic_order": "none"}, "notes_on_the_results": {"notes": ["The free electrons' plasma energy is 2.19 eV (2.5 along b, 2.1 at 37° from a and 1.9 at 16° from c). The plasmon is given for light polarised in the direction in which the crystal conducts best. That polarisation's ε₁ first rises through zero at 0.99 eV, but with an ε₂ of 39 that is too damped to count as a plasmon. The lowest zero that is sharp, or has little loss, is the plasmon at 10.31 eV.", "For light polarised in the direction in which the crystal conducts best, the ε₂ of the transitions between bands is already over 1 at 0.3 eV, the lowest energy that is looked at, so no onset is given. A clear window, in which it stays under 1 just above the plasmon, is looked for only where the plasmon lies under 5 eV.", "At 633 nm, depending on the polarisation, the reflectance runs from 61 to 64%, a contrast of 3 points.", "The absorption of a small sphere of it in water has no strong, clear peak between 0.5 and 5 eV, but rises to 98 μm² per μm³ by 5 eV. The sphere's plasmon needs ε₁ near −3.5 and a small ε₂.", "From 0.3 eV, the lowest energy that is looked at, to 1.38 eV, ε₁ is negative for one polarisation and positive for another. But to count as hyperbolic it has to be larger in size than ε₂ in both, and no such range is 0.05 eV wide. Within that stretch it comes nearest at 1.07 eV, where ε is −7.9 + 46i at 47° from a and 7.8 + 46i at 26° from c."]}, "run_times": {"this_property": ["r²SCAN single point with independent-particle optics (11 atoms, 200 k-points, 100-point k-mesh for the optics, 256 bands, k·p interpolation between the k-points): 92 s on 16 vCPUs (AMD EPYC)."]}}